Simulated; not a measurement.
{"formula": "HfZrPd", "space_group": "P4/nmm", "property": "plasma frequency and Fermi velocity", "method": {"name": "r²SCAN", "program": "The DFT code and BoltzTraP2 26.3.1", "known_error": "In our tests on 28 metals, its plasma frequencies missed the measured ones by 13% in the median and were mostly too high, most of all in the magnets Fe and FeSn, at 1.7 and 2.6 times the measured."}, "notes": ["BoltzTraP2 interpolated the bands from 424 irreducible k-points. The sums over the Fermi surface are at 300 K, without spin–orbit coupling. The plasma frequency is Drude's, unscreened. All electrons are taken to have one mean free path λ, which isn't calculated. Correlations that make electrons heavier are left out."], "values": {"plasma_frequency_eV": 4.5, "rms_fermi_velocity_1e5_m_per_s": 5.07, "resistivity_times_mean_free_path_1e-16_ohm_m2": 12.9, "lowest_plasma_frequency_eV": 3.96, "highest_plasma_frequency_eV": 4.75, "resistivity_times_mean_free_path_along_best_axis_1e-16_ohm_m2": 11.8, "resistivity_times_mean_free_path_along_worst_axis_1e-16_ohm_m2": 15.9}, "structure": {"origin_choice": 2, "cell": {"a": 3.301, "c": 10.806}, "sites": [["Hf", "2c", 0.25, 0.25, 0.0909], ["Zr", "2c", 0.25, 0.25, 0.4055], ["Pd", "2c", 0.25, 0.25, 0.7549]], "relaxed_in": "r²SCAN", "starting_structure": "a calculated one from the Open Quantum Materials Database"}, "ground_state": {"method": "r²SCAN", "program": "dft", "energy_above_hull_meV_per_atom": 1, "magnetic_order": "none"}, "notes_on_the_results": {"notes": ["The plasma frequency is 4.75 eV in the ab plane and 3.96 along c, with a root mean square of 4.50. On their own k-mesh, these sums have 0.59 states per eV and atom at the Fermi level.", "The resistivity times λ is 11.8 × 10⁻¹⁶ Ω m² in the ab plane and 15.9 along c, with a harmonic mean of 12.9."]}, "run_times": {"this_property": ["r²SCAN single point with band energies, 2 runs (6 atoms, 392 k-points): 15 s (bands at 72 k-points) and 21 s (bands at 180 k-points) on 4 vCPUs (AMD EPYC).", "r²SCAN single point with band energies, 3 runs (6 atoms, 392 k-points): from 10 s (bands at 424 k-points) to 12 s (bands at 320 k-points) on 16 vCPUs (AMD EPYC), summing to 33 s.", "BoltzTraP2, band interpolation and Boltzmann transport, 3 runs (6 atoms, 4 bands): from 5 s (72 irreducible k-points) to 7 s (424 irreducible k-points) on 4 vCPUs (AMD EPYC), summing to 17 s.", "Together these used 12 vCPU-minutes."]}}